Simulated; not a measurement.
{"formula": "Ni3Ge4", "space_group": "C2/m", "property": "orbital make-up of the electronic states", "method": {"name": "r²SCAN, with Löwdin's projections of the states", "program": "our DFT code", "known_error": "In our tests on 61 crystals, our DFT code and VASP agreed within 0.05 eV on a centre and 1 point on a share nine times in ten, but another choice of orbitals often changes a share by 10 to 60% of itself, and typically moves a centre by 0.1 eV, or by 0.3 for an early metal's d and 0.7 for a metal's p."}, "notes": ["Our DFT code projects the states on free atoms' orbitals, made orthogonal by Löwdin's method, and our own script averages over energy, so counts and shares are approximate.", "A shell's centre is the mean energy of the middle 80% of its filled states, over all its element's atoms, and its marks are the means around their 10% and 90% points. Its count includes its share of the bonds, so a formally empty shell has one too.", "Energies are from the Fermi level, and states are counted down to −12 eV, or −17 for Ge 4s and Ge 4p. A shell may have gaps between its marks, so its centre is a mean and needn't be a level. Weight in a distant band can pull a mark far out, and the centre too.", "Densities of states are of both spins, and are converged to about 5%, except beside narrow peaks and in dips. Those at the Fermi level are averaged over about 0.1 eV, so beside a steep edge they take in its tail.", "The rest of the states lies in shells that aren't named, such as most elements' outer s, or in no orbital, as between the atoms. Most metals' empty p shells aren't projected on, so their neighbours' counts and shares take in part of that weight."], "structure": {"cell": {"a": 11.206, "b": 3.734, "c": 4.819, "beta": 102.93}, "sites": [["Ni", "2a", 0, 0, 0], ["Ni", "4i", 0.2106, 0, 0.3332], ["Ge", "4i", 0.1776, 0, 0.8207], ["Ge", "4i", 0.4341, 0, 0.6801]], "relaxed_in": "r²SCAN", "starting_structure": "a calculated one from the Alexandria database"}, "values": {"filled_shells": {"Ni 3d": {"electrons_per_atom": 8.9, "centre_eV": -2.42, "lower_mark_eV": -4.1, "upper_mark_eV": -1.1}, "Ge 4s": {"electrons_per_atom": 1.5, "centre_eV": -8.81, "lower_mark_eV": -11.8, "upper_mark_eV": -3.5}, "Ge 4p": {"electrons_per_atom": 2.8, "centre_eV": -4.01, "lower_mark_eV": -9.0, "upper_mark_eV": -0.9}}, "states_at_the_fermi_level_per_eV_per_atom": 0.41, "mean_states_per_eV_per_atom_in_ranges_from_the_fermi_level": {"−1.5 to 0 eV": 0.71, "−0.3 to 0 eV": 0.43, "0 to 0.3 eV": 0.32, "0 to 1.5 eV": 0.32}, "shares_at_the_fermi_level_percent": {"Ni 3d": 46, "Ge 4p": 42, "Ge 4s": 7, "the rest": 5}, "states_at_the_fermi_level_per_eV_per_atom_of_its_element": {"Ni 3d": 0.44, "Ge 4s": 0.048, "Ge 4p": 0.3}}, "ground_state": {"method": "r²SCAN", "program": "our DFT code", "energy_above_hull_meV_per_atom": 37, "magnetic_order": "none"}, "notes_on_the_results": {"notes": ["Within 1.5 eV of the Fermi level the density of states, per eV and atom and averaged over about 0.1 eV, is highest (1.34) at −1.35 eV. Within 1.5 eV of the Fermi level it is lowest (0.24) at +0.35 eV."]}, "run_times": {"this_property": ["Our DFT code, r²SCAN single point with density of states (7 atoms, 800 k-points, 5,054-point k-mesh for the density of states): 29 s on 16 vCPUs (AMD EPYC)."]}}